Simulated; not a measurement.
{"formula": "YbCu", "space_group": "Pnma", "property": "surface energy and work function", "of": {"face": "(0 0 1)", "termination": "YbCu, with YbCu at 1.44 Å beneath it as cut"}, "method": {"name": "r²SCAN on a slab", "program": "dft", "known_error": "In our r²SCAN tests, work functions were 0.2 eV too low on average and up to 0.7 (37 faces of 16 crystals), and five elements' mean surface energies within 21% of measurement; compounds' are untested."}, "notes": ["The surface stress is rough: in our test on one face of a metal, it went from 0.8 to 1.9 N/m with the mesh and the thickness.", "The cut breaks 19.5 Yb–Cu (2.93 to 3.07 Å), 19.5 Yb–Yb (3.64 to 3.66 Å) and 6.5 Cu–Cu (2.50 Å) bonds per nm², for the two new faces together.", "The slab is bare and stoichiometric. A learned potential (PET-OMat) chose its cut and starting positions, from which r²SCAN relaxed it. A reconstruction may have been missed, and no other thickness was tried.", "The values leave out spin–orbit coupling.", "The remaining notes are on the crystal's structure and ground state.", "r²SCAN binds trivalent Yb too weakly, by about 0.6 eV for each Yb atom beyond its usual error, and divalent YbCl₂ by 0.4, in our tests against measurement. It also puts Yb's filled 4f levels too high, which narrows the gap of a compound of divalent Yb or closes it."], "caution": "The crystal's structure or ground state is in some doubt; see the notes after the results.", "structure": {"cell": {"a": 7.36, "b": 4.189, "c": 5.586}, "sites": [["Yb", "4c", 0.1798, 0.25, 0.1279], ["Cu", "4c", 0.0323, 0.25, 0.6142]], "relaxed_in": "r²SCAN", "starting_structure": "a measured one from the Crystallography Open Database", "slab": {"atoms": 24, "thickness_A": 16.8, "surface_cell": {"a": 4.19, "b": 7.36, "gamma": 90.0}}}, "values": {"surface_energy_J_per_m2": 1.03, "work_function_eV": 2.93, "tensile_surface_stress_averaged_over_directions_N_per_m": 0.5, "outer_atoms_move_out_from_slab_middle_A": {"Yb": -0.01, "Cu": -0.25}}, "ground_state": {"method": "r²SCAN", "program": "dft", "energy_above_hull_meV_per_atom": 0, "magnetic_order": "none"}, "notes_on_the_results": {"notes": ["The remaining notes are on the crystal's structure and ground state.", "Its volume ends 7% smaller than in the measured structure from which it began, which is beyond the usual error.", "Spin–orbit coupling takes the ground state's density of states at the Fermi level from 0.81 to 2.38 per eV per atom. So large a change may come from a sharp peak, and is then unreliable."]}, "run_times": {"this_property": ["The learned potential PET-OMat, first guess at the structure, which DFT may not use (8 atoms): 11 s on 4 vCPUs (AMD EPYC).", "The learned potential PET-OMat, screening and relaxations of candidate slabs, 3 runs (at most 112 atoms): from 37 s (1 face) to 3.3 min (14 faces) on 16 vCPUs (AMD EPYC), summing to 5.0 min.", "r²SCAN relaxation in a fixed cell, 4 runs (cell with vacuum): from 17 s (16 atoms, 63 k-points, 4 steps) to 68 s (40 atoms, 28 k-points, 4 steps) on 16 vCPUs (AMD EPYC), summing to 2.5 min.", "r²SCAN single point, 7 runs: from 14 s (8 atoms, 1,170 k-points) to 84 s (40 atoms, 50 k-points, cell with vacuum) on 16 vCPUs, summing to 5.2 min.", "Together these used 3.4 vCPU-hours.", "These runs were for 4 cuts of its faces together."]}}